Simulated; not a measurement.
{"material": "amorphous SiO₂/largely crystalline HfO₂ with an oxide layer of 75% Sn and 25% C", "family": "dipole layers between amorphous silica and largely crystalline hafnia", "design": {"dopant": "C", "codopant": "Sn", "share": 75}, "added_cations_1e14_per_cm2": {"C": 1.81, "Sn": 5.44}, "method": "Learned potentials made this structure. NEP89 quenched the two films, and PET-MAD relaxed them, and then, with every mass set to 25 u, melted the middle of the stack at 5000 K, held it at 3200 K for 4.5 ps, cooled it to 1400 K in 9 ps and then to 100 K, and relaxed it. r²SCAN at 500 eV (PAW, Γ point, dipole correction) then relaxed it for up to 12 steps, towards 0.12 eV/Å. Atoms tagged 0 stayed where the potentials put them, and those tagged 2 moved as one body. The undoped stacks' and crystalline oxides' values were calculated beforehand in the DFT code, with the same PAW files. A threshold shift is the vacuum step of a blank, which is the same stack with a layer of HfO₂, less this stack's. In trials with C alone, no chain of bonds joined the silica to the hafnia in 12 of 16 cells. The shift of such a cell is that of two separate faces with the oxide between them, and not of a bonded gate stack. About half of the carbon was free CO₂.", "check_against_measurements": "This method missed its check: for six elements, differences between mean shifts were 0.32 V off, where 0.25 was allowed and predicting no change gives 0.44. That supports a large change's direction, and not its size. The other quantities are unchecked. No measured shift was compared for C. No measured shift was compared for Sn.", "limits": "There is no silicon channel, gate metal or fixed charge, and the layer was put at the interface by hand. The potentials have no explicit long-range electrostatics. PET-MAD's energies favour large dipoles more than r²SCAN's do, so it probably exaggerates differences between layers. The slab's free faces can set its gap. The melt's height is fixed by an assumed volume for each oxide, which the added thickness mostly repeats.", "note": "This is one small glass. Its step scatters from glass to glass by 0.6 to 1.2 V, depending on the layer, so only the mean of many is a prediction. A state's shares are as the DFT code divides it among the atoms, and another division would give other shares.", "zero_of_the_shifts": "The blank only adds HfO₂ to HfO₂, which should shift nothing, yet its vacuum step lies 0.26 ± 0.05 V from that of the stack with no layer, for an unknown cause. So the zero of these shifts is unsure by about that much, and those from the blank were mostly more negative than the measured ones. This layer's mean shift is negative from the blank and positive from the stack with no layer, so the calculation doesn't show which way it moves a threshold.", "threshold_shift_of_all_cells_V": {"mean": -0.036, "standard_error": 0.083, "cells": 109, "mean_from_the_stack_with_no_layer": 0.243}, "r2SCAN": {"vacuum_step_hafnia_less_silica_eV": -2.086, "slab_gap_eV": 3.195, "highest_filled_state_shares": {"O": 0.95, "Si": 0.0, "Hf": 0.04, "Sn": 0.01, "C": 0.0}, "lowest_empty_state_shares": {"O": 0.56, "Si": 0.02, "Hf": 0.06, "Sn": 0.35, "C": 0.01}, "threshold_shift_V": 0.721, "largest_force_left_eV_per_angstrom": 0.813, "dopants": {"C": {"effective_coordination_number": 2.99, "oxygen_bond_angstrom": 1.284, "share_of_its_oxygens_on_Si": 0.0, "share_of_its_oxygens_on_Hf": 0.5}, "Sn": {"effective_coordination_number": 5.03, "oxygen_bond_angstrom": 2.041, "share_of_its_oxygens_on_Si": 0.36, "share_of_its_oxygens_on_Hf": 0.48}}, "Si_O_Si_bridges": 43, "oxygens_on_one_Si": 10, "O_O_bonds": 0}, "structure_from_the_learned_potentials": {"cell_angstrom": [10.5, 10.5, 30.0], "elements": "O O O O O Si Si O Si Si Si Si O O O O O O Si O O O Si O Si Si O Si Si O O O O O O Si O O O O Si O O O O Si Si Si O O O Si Si Si O O O O O O O Si O O O Si O O Si Si O O Hf O O O Hf Hf O O O O Hf O O Hf O O Hf O Hf O O O Hf O O O O O Hf Hf O O O O O O O Hf O O O O O O O Hf Hf Hf Hf O O O O O Hf O O Hf Hf O O Hf Hf O O Hf Hf O Hf Hf O O O Sn O O C Sn C O O O Sn O Sn O Sn O O O O O O O Sn O", "tags": "000111011101001011000011101100111010001100010100101011000010011110001111122112112121112111222211122221122222211211121122211122222212112112111221111111111111111111111111", "positions_angstrom": [[0.65, 7.372, 8.89], [7.923, 1.244, 9.119], [8.606, 9.774, 6.106], [9.939, 4.377, 12.57], [1.152, 1.437, 11.747], [7.873, 6.728, 10.253], [7.054, 9.508, 6.548], [2.49, 7.556, 11.788], [8.228, 2.794, 9.497], [6.087, 6.263, 12.717], [3.577, 5.791, 7.481], [1.494, 0.764, 13.199], [9.646, 9.429, 8.413], [1.666, 3.479, 5.554], [8.846, 7.996, 10.345], [0.365, 2.667, 7.652], [0.009, 7.437, 12.641], [2.075, 5.766, 13.734], [6.63, 6.561, 7.284], [2.725, 1.775, 7.175], [2.504, 6.864, 6.882], [7.392, 6.573, 8.728], [2.388, 4.589, 10.177], [2.439, 2.978, 9.953], [6.645, 3.178, 12.238], [6.426, 0.661, 8.856], [5.818, 0.373, 10.288], [9.951, 4.447, 10.964], [10.016, 9.482, 6.845], [9.395, 3.806, 5.781], [9.661, 3.024, 10.225], [6.658, 6.863, 11.318], [3.44, 0.737, 10.927], [0.58, 0.2, 6.662], [5.357, 2.175, 12.219], [1.262, 1.297, 7.665], [8.175, 3.65, 8.094], [7.003, 2.709, 5.855], [7.154, 3.18, 10.684], [4.557, 6.635, 13.038], [0.353, 3.848, 6.505], [1.536, 0.612, 9.094], [5.041, 6.431, 7.572], [3.263, 5.014, 11.468], [3.737, 4.37, 6.735], [1.15, 8.423, 12.092], [5.783, 1.675, 6.164], [3.136, 2.977, 6.17], [5.109, 10.146, 12.727], [4.432, 2.27, 5.437], [2.752, 8.567, 17.266], [7.929, 3.869, 6.508], [3.07, 6.236, 12.536], [2.096, 1.45, 10.416], [6.676, 9.743, 8.121], [6.801, 7.912, 6.379], [5.627, 1.62, 7.798], [6.175, 0.134, 5.722], [6.956, 6.852, 13.962], [0.434, 5.36, 7.122], [0.163, 8.031, 6.429], [10.191, 8.487, 9.603], [0.608, 9.154, 10.746], [6.192, 4.66, 12.656], [1.552, 9.641, 13.092], [0.928, 6.899, 7.335], [2.892, 5.455, 8.912], [7.207, 5.324, 6.397], [4.918, 0.749, 11.553], [7.843, 6.631, 15.277], [0.858, 5.014, 10.443], [7.606, 7.642, 16.534], [4.883, 5.466, 20.456], [1.537, 0.048, 22.55], [10.282, 8.154, 24.56], [0.029, 2.442, 17.117], [1.728, 10.386, 20.452], [3.285, 1.465, 23.034], [0.342, 1.116, 14.278], [1.15, 8.743, 19.634], [6.786, 0.095, 24.505], [8.531, 1.029, 18.688], [10.283, 6.714, 23.037], [9.429, 6.837, 15.018], [5.814, 4.199, 19.306], [8.713, 5.227, 20.406], [5.033, 7.828, 22.747], [10.311, 5.979, 17.465], [10.121, 2.408, 19.215], [4.976, 1.428, 18.772], [5.034, 9.301, 24.135], [8.545, 5.3, 22.551], [3.284, 0.096, 24.506], [8.531, 7.826, 22.749], [2.848, 7.765, 19.119], [1.984, 6.075, 18.768], [1.614, 1.238, 19.001], [6.78, 8.154, 24.563], [5.034, 2.579, 22.743], [6.785, 5.344, 24.506], [5.034, 4.051, 24.134], [1.483, 5.097, 20.399], [10.257, 3.799, 20.735], [10.287, 5.345, 24.51], [3.284, 5.346, 24.508], [3.285, 8.156, 24.561], [8.545, 0.048, 22.551], [1.536, 5.298, 22.551], [10.286, 0.094, 24.508], [9.411, 7.706, 17.508], [10.197, 0.888, 20.764], [8.534, 2.577, 22.748], [3.136, 6.573, 20.956], [6.666, 9.096, 20.864], [10.248, 4.172, 15.174], [1.533, 7.826, 22.75], [7.85, 6.217, 18.652], [0.032, 0.626, 16.141], [3.282, 6.716, 23.036], [6.782, 6.715, 23.037], [1.534, 9.301, 24.136], [6.35, 9.833, 18.538], [8.606, 3.824, 18.87], [3.334, 4.03, 20.421], [5.039, 0.052, 22.55], [10.286, 2.904, 24.558], [8.534, 9.3, 24.136], [6.782, 2.905, 24.559], [1.537, 2.577, 22.746], [1.536, 4.05, 24.135], [8.334, 10.36, 20.382], [3.286, 2.904, 24.56], [3.583, 9.389, 20.186], [6.741, 7.895, 19.273], [6.783, 1.467, 23.035], [10.274, 6.367, 20.812], [7.676, 2.7, 13.412], [8.537, 4.05, 24.135], [3.269, 2.478, 19.132], [6.876, 1.199, 20.921], [5.198, 0.126, 20.343], [10.285, 1.463, 23.034], [5.035, 5.301, 22.549], [3.399, 1.296, 20.906], [4.884, 5.111, 16.737], [6.826, 0.942, 17.366], [6.814, 6.343, 20.912], [8.754, 5.42, 10.526], [2.803, 9.398, 16.312], [6.907, 4.581, 17.724], [3.792, 4.478, 16.792], [2.161, 10.499, 16.305], [4.91, 7.029, 19.081], [10.192, 9.293, 16.714], [0.098, 5.798, 13.757], [2.704, 4.998, 16.288], [0.835, 4.405, 16.939], [7.629, 5.061, 15.822], [8.429, 3.053, 15.19], [6.994, 2.858, 16.724], [3.581, 9.082, 15.325], [1.327, 3.696, 18.795], [8.558, 1.103, 15.839], [3.7, 3.3, 17.306], [5.648, 0.605, 15.825], [2.923, 1.302, 13.784], [4.396, 0.197, 14.454], [8.722, 8.634, 19.223]]}, "structure_after_r2SCAN": {"cell_angstrom": [10.5, 10.5, 30.0], "elements": "O O O O O Si Si O Si Si Si Si O O O O O O Si O O O Si O Si Si O Si Si O O O O O O Si O O O O Si O O O O Si Si Si O O O Si Si Si O O O O O O O Si O O O Si O O Si Si O O Hf O O O Hf Hf O O O O Hf O O Hf O O Hf O Hf O O O Hf O O O O O Hf Hf O O O O O O O Hf O O O O O O O Hf Hf Hf Hf O O O O O Hf O O Hf Hf O O Hf Hf O O Hf Hf O Hf Hf O O O Sn O O C Sn C O O O Sn O Sn O Sn O O O O O O O Sn O", "tags": "000111011101001011000011101100111010001100010100101011000010011110001111122112112121112111222211122221122222211211121122211122222212112112111221111111111111111111111111", "positions_angstrom": [[0.65, 7.372, 8.89], [7.923, 1.244, 9.119], [8.606, 9.774, 6.106], [9.805, 4.396, 12.505], [1.112, 1.442, 11.731], [7.907, 6.691, 10.238], [7.054, 9.508, 6.548], [2.581, 7.551, 11.864], [8.258, 2.783, 9.484], [6.235, 6.054, 12.776], [3.577, 5.791, 7.481], [1.428, 0.763, 13.172], [9.646, 9.429, 8.413], [1.666, 3.479, 5.554], [8.842, 7.988, 10.364], [0.365, 2.667, 7.652], [0.058, 7.403, 12.758], [2.143, 5.702, 13.658], [6.63, 6.561, 7.284], [2.725, 1.775, 7.175], [2.504, 6.864, 6.882], [7.392, 6.573, 8.728], [2.43, 4.594, 10.186], [2.413, 2.988, 9.942], [6.805, 2.993, 12.286], [6.426, 0.661, 8.856], [5.795, 0.342, 10.258], [9.972, 4.427, 10.907], [10.016, 9.482, 6.845], [9.395, 3.806, 5.781], [9.717, 2.999, 10.168], [6.748, 6.658, 11.36], [3.425, 0.805, 10.939], [0.58, 0.2, 6.662], [5.492, 2.01, 12.296], [1.262, 1.297, 7.665], [8.175, 3.65, 8.094], [7.003, 2.709, 5.855], [7.212, 3.15, 10.698], [4.701, 6.464, 13.056], [0.353, 3.848, 6.505], [1.536, 0.612, 9.094], [5.041, 6.431, 7.572], [3.382, 5.015, 11.411], [3.737, 4.37, 6.735], [1.177, 8.353, 12.104], [5.783, 1.675, 6.164], [3.136, 2.977, 6.17], [4.946, 9.941, 12.566], [4.432, 2.27, 5.437], [2.464, 7.626, 16.56], [7.929, 3.869, 6.508], [3.194, 6.191, 12.53], [2.076, 1.465, 10.406], [6.676, 9.743, 8.121], [6.801, 7.912, 6.379], [5.627, 1.62, 7.798], [6.175, 0.134, 5.722], [7.158, 6.664, 13.972], [0.434, 5.36, 7.122], [0.163, 8.031, 6.429], [10.181, 8.474, 9.606], [0.627, 9.076, 10.763], [6.368, 4.45, 12.817], [1.532, 9.633, 13.094], [0.928, 6.899, 7.335], [2.892, 5.455, 8.912], [7.207, 5.324, 6.397], [4.913, 0.687, 11.538], [7.936, 6.273, 15.332], [0.924, 5.026, 10.574], [7.678, 7.301, 16.598], [4.643, 4.799, 19.913], [1.286, -0.67, 22.038], [10.03, 7.435, 24.048], [-0.431, 2.124, 16.719], [1.434, 9.65, 19.812], [3.033, 0.746, 22.521], [0.262, 1.064, 14.31], [0.894, 7.939, 18.892], [6.535, -0.623, 23.992], [8.524, 0.314, 18.249], [10.031, 5.995, 22.524], [9.566, 6.503, 15.216], [5.357, 3.506, 18.668], [8.474, 4.605, 19.954], [4.782, 7.11, 22.234], [10.19, 5.232, 17.655], [9.84, 1.835, 18.865], [4.734, 0.702, 18.337], [4.783, 8.583, 23.623], [8.294, 4.581, 22.038], [3.032, -0.623, 23.994], [8.279, 7.107, 22.236], [2.721, 7.017, 18.493], [2.127, 5.174, 18.154], [1.362, 0.417, 18.26], [6.529, 7.436, 24.05], [4.782, 1.861, 22.231], [6.534, 4.626, 23.993], [4.783, 3.332, 23.621], [1.272, 4.425, 19.93], [10.092, 3.189, 20.332], [10.035, 4.626, 23.998], [3.033, 4.628, 23.996], [3.033, 7.437, 24.048], [8.294, -0.67, 22.038], [1.285, 4.58, 22.039], [10.035, -0.625, 23.996], [9.676, 7.182, 17.503], [10.016, 0.226, 20.306], [8.283, 1.858, 22.236], [2.875, 5.929, 20.39], [6.352, 8.382, 20.305], [10.412, 3.902, 14.933], [1.282, 7.108, 22.237], [7.599, 5.45, 18.264], [0.127, 0.081, 16.102], [3.031, 5.997, 22.523], [6.53, 5.997, 22.524], [1.283, 8.582, 23.623], [6.416, 9.312, 18.125], [8.188, 3.023, 18.7], [3.115, 3.323, 20.045], [4.787, -0.666, 22.038], [10.035, 2.185, 24.045], [8.283, 8.581, 23.623], [6.531, 2.187, 24.047], [1.286, 1.858, 22.234], [1.285, 3.331, 23.623], [8.04, 9.686, 19.939], [3.035, 2.186, 24.047], [3.301, 8.694, 19.512], [6.616, 7.243, 18.619], [6.532, 0.748, 22.522], [10.095, 5.73, 20.366], [7.95, 2.352, 13.272], [8.286, 3.332, 23.622], [3.115, 1.796, 18.669], [6.601, 0.521, 20.426], [4.95, -0.593, 19.815], [10.034, 0.745, 22.521], [4.784, 4.582, 22.037], [3.019, 0.539, 20.37], [4.822, 4.098, 16.098], [7.003, 0.255, 16.778], [6.554, 5.584, 20.434], [8.854, 5.407, 10.346], [2.77, 8.568, 15.754], [6.69, 3.854, 17.256], [3.671, 3.594, 16.19], [2.257, 9.752, 15.802], [4.764, 6.404, 18.527], [10.299, 8.775, 16.584], [0.183, 5.659, 13.715], [2.635, 4.207, 15.684], [0.897, 3.949, 16.706], [7.66, 4.68, 15.664], [8.878, 2.403, 14.992], [7.195, 2.208, 16.262], [3.67, 8.352, 14.87], [1.167, 2.909, 18.45], [8.632, 0.291, 15.532], [3.413, 2.467, 16.778], [5.551, -0.083, 15.535], [2.866, 1.226, 13.798], [4.106, -0.23, 14.288], [8.606, 7.887, 19.07]]}, "run_times": ["melt and quench of 2 cells with the learned potential PET-MAD, 64 runs (168 atoms): 2,251 to 5,944 s each on 4 vCPUs (AMD EPYC, Intel Xeon).", "r²SCAN relaxation, 119 runs (168 atoms): 182 to 920 s each on 16 vCPUs (AMD EPYC, Intel Xeon).", "HSE06 single point, 4 runs (168 atoms): 528 to 928 s each on 16 vCPUs (AMD EPYC, Intel Xeon)."]}